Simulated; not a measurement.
{"formula": "C4H3Cl4O4Rb", "space_group": "P-1", "property": "band gap", "method": {"name": "HSE06, without phonons or spin–orbit coupling, but for the values that name the coupling", "program": "dft"}, "notes": ["HSE06's band edges were sought on its k-mesh, at points where the ground state's bands lie at or near their edges, and where its own levels pointed to a narrower gap. So a place that symmetry doesn't fix is usually taken from those bands, and is only rough.", "Coordinates of k are in the reciprocal axes of the conventional cell."], "caution": "The crystal's structure or ground state is in some doubt; see the notes after the results.", "structure": {"cell": {"a": 6.25, "b": 7.206, "c": 11.332, "alpha": 85.67, "beta": 74.91, "gamma": 80.8}, "sites": [["Rb", "2i", 0.2196, 0.2351, 0.4581], ["H", "2i", 0.1534, 0.067, 0.831], ["H", "2i", 0.298, 0.6796, 0.5662], ["H", "2i", 0.2875, 0.87, 0.204], ["C", "2i", 0.1897, 0.8629, 0.695], ["C", "2i", 0.1961, 0.9157, 0.8216], ["C", "2i", 0.3342, 0.7299, 0.2404], ["C", "2i", 0.3645, 0.7432, 0.3701], ["O", "2i", 0.0571, 0.9594, 0.6445], ["O", "2i", 0.2708, 0.6329, 0.4537], ["O", "2i", 0.3198, 0.7109, 0.6532], ["O", "2i", 0.4782, 0.8626, 0.3824], ["Cl", "2i", 0.025, 0.1913, 0.0757], ["Cl", "2i", 0.1203, 0.5956, 0.2351], ["Cl", "2i", 0.4532, 0.8434, 0.8602], ["Cl", "2i", 0.4037, 0.3635, 0.8564]], "relaxed_in": "r²SCAN+rVV10", "starting_structure": "a measured one from the Crystallography Open Database"}, "values": {"band_gap_eV": 5.71, "gap_type": "indirect", "valence_top_at": "zone-boundary point k = (0, 0.5, 0.5)", "conduction_bottom_at": "near k = (0.33, 0.25, −0.17)", "least_direct_gap_eV": 5.79, "least_direct_gap_at": "zone-boundary point k = (0, 0.5, 0.5)", "band_gap_with_spin_orbit_eV": 5.71}, "ground_state": {"method": "r²SCAN+rVV10", "program": "dft", "energy_above_hull_meV_per_atom": 183, "band_gap_eV": 4.47, "magnetic_order": "none"}, "notes_on_the_results": {"notes": ["Spin–orbit coupling doesn't change the gap in r²SCAN on this structure, and so is taken not to change HSE06's.", "The remaining notes are on the crystal's structure and ground state.", "The crystal's relaxation moved far from the starting structure.", "Its volume ends 8% smaller than in the measured structure from which it began. The calculation leaves out thermal and zero-point expansion."], "on_the_method": {"known_error": "In our tests on crystals other than halides to which it gave 4 to 6 eV, HSE06 missed 14 measured band gaps by 0.4 eV on average, nearly always too narrow, and 28 edges of absorption by as much, either way."}}, "run_times": {"this_property": ["HSE06 single point with band energies (32 atoms, 12 k-points, bands at 8 k-points): 36 s on 16 vCPUs (AMD EPYC).", "r²SCAN single point, 2 runs (32 atoms): 8 s (24 k-points) and 17 s (90 k-points) on 16 vCPUs (AMD EPYC).", "r²SCAN single point with band energies, 2 runs (32 atoms, 24 k-points): 12 s (bands at 46 k-points) and 22 s (bands at 105 k-points) on 16 vCPUs (AMD EPYC).", "r²SCAN+SOC single point with band energies (32 atoms, 24 k-points, with a search for the band edges over many further k-points): 28 s on 16 vCPUs (AMD EPYC).", "Together these used 33 vCPU-minutes.", "Of these, the runs added for a study of the band edges with spin–orbit coupling (methods run: r²SCAN, r²SCAN+SOC) used 23 vCPU-minutes.", "A calculation may also rest on runs that weren't added for it."]}}